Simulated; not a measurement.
{"formula": "AgBiCuF6", "space_group": "C2/c", "property": "band gap and magnetic moments under pressure", "method": {"name": "r²SCAN, from cells of slightly less and more volume with the shape and atoms relaxed, at 0 K", "program": "dft", "known_error": "In our tests of r²SCAN on nine mostly stiff crystals without moments, the gap's dE/d ln V was on average 1.0 eV from the measured one and its dE/dP 7 meV per GPa, though a soft crystal's error per GPa can be many times that, and those tests say nothing of a magnet's slopes."}, "notes": ["The slopes leave out spin–orbit coupling, which can change them.", "The remaining notes are on the crystal's structure and ground state.", "r²SCAN can choose the wrong magnetic order, or give one to a crystal that really has none."], "caution": "Some of these results are doubtful; see the notes after them.", "values": {"gap_slope_with_pressure_meV_per_GPa": -35.3, "gap_slope_with_log_volume_eV": 1.1, "least_direct_gap_slope_with_log_volume_eV": 1.02, "log_moment_slope_with_log_volume": 0.11, "hydrostatic_bulk_modulus_GPa": 31.2}, "structure": {"cell": {"a": 5.867, "b": 10.082, "c": 9.24, "beta": 90.65}, "sites": [["Ag", "4a", 0, 0, 0], ["Bi", "4e", 0, 0.333, 0.25], ["Cu", "4e", 0, 0.6687, 0.25], ["F", "8f", 0.1366, 0.4955, 0.6344], ["F", "8f", 0.1603, 0.181, 0.6299], ["F", "8f", 0.234, 0.1703, 0.1347]], "relaxed_in": "r²SCAN", "starting_structure": "a calculated one from the Alexandria database"}, "ground_state": {"method": "r²SCAN", "program": "dft", "energy_above_hull_meV_per_atom": 105, "band_gap_eV": 1.03, "band_gap_with_spin_orbit_eV": 1.0, "magnetic_order": "antiferromagnetic"}, "notes_on_the_results": {"notes": ["With 2% less and more volume (steps of 0.02 in ln V), and the shape and atoms relaxed, in the same magnetic order, the pressure changes by +0.66 and −0.59 GPa, which is a bulk modulus of 31.2 GPa. Each 1% of volume changes a by −0.05%, b by −0.01% and c by 1.07%, and the angles too.", "The r²SCAN gap changes by −22 meV when squeezed and by +23 meV when stretched, so dE/d ln V is 1.10 eV and dE/dP is −35.3 meV per GPa.", "The least direct gap changes by −20 meV when squeezed and by +21 meV when stretched, so its dE/d ln V is 1.02 eV and its dE/dP is −32.8 meV per GPa.", "The integral of the spin density's size, which is 0.11 μB per atom, changes by −0.23% when squeezed and by +0.22% when stretched, so d ln m/d ln V is 0.11.", "A small strain leads to a lower energy, so the structure may be unstable, and these results are for it with its symmetry kept.", "The remaining notes are on the crystal's structure and ground state.", "The crystal's relaxation began in space group P-31c with 18 atoms in the primitive cell, and didn't keep that symmetry.", "Without a U, the gap in r²SCAN of a compound with moments on an open d shell can be several times too narrow."]}, "run_times": {"this_property": ["r²SCAN relaxation in a fixed cell, 9 runs (18 atoms, 144 k-points, spin-polarised): from 41 s (2 steps) to 2.3 min (6 steps) on 16 vCPUs (AMD EPYC), summing to 12 min.", "r²SCAN single point with band energies, 3 runs (18 atoms, 144 k-points, spin-polarised): from 36 s to 44 s (both of those: bands at 62 k-points) on 16 vCPUs (AMD EPYC), summing to 1.9 min.", "Together these used 3.6 vCPU-hours."]}}